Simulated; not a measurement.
{"material": "amorphous Dy₀.₆Hf₀.₄O₁.₄₆N₀.₁₆ on GaN", "family": "amorphous insulators on GaN and silicon carbide", "design": {"channel": "GaN", "host": "Dy", "guest": "Hf", "share": 0.4, "nitrogen": 0.1}, "what": "one cell of amorphous Dy₀.₆Hf₀.₄O₁.₄₆N₀.₁₆", "formula": "Dy22Hf15N6O54", "method": "Quenched from the melt with the learned potential PET-MAD, which also gave the vibrations, and relaxed with its cell in r²SCAN (our DFT code). The gap with vibrations is from one snapshot, so its difference from the gap at rest is noisy. A gap is at Γ. It passes over one filled level for every 20 anions, and up to as many empty ones that are spread over fewer than ten atoms. The optical permittivity is from r²SCAN in VASP.", "check_against_measurements": {"summary": "Barriers for holes were compared with 18 photoemission values from three groups, mostly of simple oxides on GaN. A change of insulator within one group's values was 0.63 eV off, against 1.03 eV for predicting no change, but among the metal oxides alone it was hardly better than predicting no change. Barriers for electrons failed the same check (1.6 eV off, no better than no change), and oxynitrides, the interface's own dipole and the other properties are unchecked.", "properties": {"barrier for holes": {"bar": "missed, with an error in a change of 0.63 eV, where 0.5 was allowed and predicting no change gives 1.03", "least_change_taken_as_resolved": "0.65 eV"}}, "failed": {"barrier for electrons": "an error in a change of 1.63 eV, against a bar of 0.50 and 1.60 for predicting no change"}}, "known_limit": "Against 12 measured cases on GaN and SiC, ten of this method's conduction edges were within about 0.8 eV, as often high as low. MgO's was about 3 eV too low, and that of an oxide of Al and Ti 1.5 eV too high. So a change in the barrier for electrons between insulators was no better than predicting none. Where our DFT code holds a lanthanide's 4f shell in the core, it uses pslibrary's PAW files with an added f projector. That projector was set by agreement with VASP, so a repeat in VASP isn't wholly independent.", "caveats": ["The learned potential treated Dy as Y. DFT has Dy with its 4f shell in the core, so the edges leave out any 4f levels.", "By our own rule, a cell is partly crystallised if its cations' strongest Bragg peak is over half a perfect crystal's. Glassy ones have 0.15 to 0.4 of it, and some lie between.", "The hybrid's gaps of these glasses can miss those of real films by about 2 eV either way. Silica's is 9.9 eV against a measured 8.9 (Afanas'ev and Stesmans, 2000), and MgO's barriers on GaN are 2.3 eV for holes and 0.1 for electrons, against a measured 1.2 and 2.8 (Supardan and colleagues, 2019)."], "quench_ps": 13.8, "partly_crystallised": false, "density_g_cm3": 8.725, "optical_permittivity_zz": 4.237, "gap_ev": {"r2scan": 3.54, "hse06": 4.366, "dielectric_dependent_pbe0": 4.99, "dielectric_dependent_pbe0_with_vibrations": 4.865}, "cations": {"Dy": {"anions_around": 6.545, "median_bond_angstrom": 2.305}, "Hf": {"anions_around": 5.867, "median_bond_angstrom": 2.093}}, "largest_force_left_ev_angstrom": 0.038, "structure_from_learned_potential": {"lattice_angstrom": [[11.125, 0.0, 0.0], [0.0, 11.125, 0.0], [0.0, 0.0, 11.125]], "sites_fractional": [["O", 0.7035, 0.6858, 0.8229], ["Dy", 0.8467, 0.935, 0.0041], ["Dy", 0.2161, 0.0474, 0.4364], ["Dy", 0.4264, 0.8331, 0.4361], ["O", 0.8744, 0.5689, 0.6605], ["O", 0.7915, 0.719, 0.0909], ["O", 0.54, 0.7066, 0.0975], ["Dy", 0.4427, 0.3019, 0.0007], ["O", 0.0622, 0.471, 0.2404], ["Hf", 0.1943, 0.7356, 0.2412], ["O", 0.9825, 0.6349, 0.8692], ["Hf", 0.1163, 0.7569, 0.9425], ["Dy", 0.9371, 0.4542, 0.8163], ["O", 0.584, 0.477, 0.3756], ["O", 0.3064, 0.6777, 0.3763], ["O", 0.7869, 0.023, 0.3953], ["O", 0.0337, 0.0146, 0.5018], ["Hf", 0.6688, 0.7886, 0.1997], ["O", 0.3212, 0.1821, 0.8708], ["O", 0.9937, 0.8648, 0.8709], ["O", 0.4562, 0.986, 0.7595], ["Dy", 0.9134, 0.857, 0.4497], ["O", 0.2669, 0.8692, 0.5616], ["Dy", 0.1276, 0.4912, 0.0615], ["O", 0.82, 0.508, 0.3902], ["Hf", 0.5528, 0.6278, 0.7455], ["Dy", 0.1563, 0.2727, 0.6148], ["N", 0.1224, 0.1323, 0.2716], ["O", 0.2935, 0.6499, 0.673], ["Hf", 0.2741, 0.4927, 0.754], ["O", 0.0387, 0.287, 0.4575], ["O", 0.3408, 0.3464, 0.6599], ["O", 0.7763, 0.7872, 0.5865], ["N", 0.0512, 0.7278, 0.3589], ["Hf", 0.1324, 0.9929, 0.1631], ["Dy", 0.9141, 0.4176, 0.5298], ["O", 0.9649, 0.9475, 0.1592], ["O", 0.5434, 0.9894, 0.4875], ["N", 0.7446, 0.4172, 0.8923], ["Dy", 0.1048, 0.9592, 0.6951], ["O", 0.5565, 0.7296, 0.3395], ["O", 0.6251, 0.2844, 0.0865], ["O", 0.7879, 0.7464, 0.3339], ["Dy", 0.6833, 0.638, 0.4759], ["Dy", 0.9353, 0.1495, 0.3524], ["Hf", 0.3998, 0.6237, 0.9874], ["Dy", 0.92, 0.6182, 0.2398], ["O", 0.7787, 0.469, 0.1545], ["O", 0.7995, 0.9298, 0.7953], ["Dy", 0.6422, 0.9116, 0.6725], ["O", 0.5498, 0.2335, 0.5972], ["O", 0.0315, 0.1372, 0.7534], ["O", 0.7885, 0.2768, 0.4472], ["O", 0.0168, 0.7882, 0.628], ["O", 0.8135, 0.2316, 0.2117], ["Hf", 0.4152, 0.1673, 0.716], ["Hf", 0.6606, 0.3513, 0.7437], ["Hf", 0.8799, 0.7366, 0.7435], ["N", 0.5147, 0.7532, 0.6125], ["O", 0.4449, 0.1059, 0.0806], ["O", 0.2398, 0.3318, 0.0698], ["O", 0.5802, 0.2294, 0.3435], ["O", 0.4499, 0.7515, 0.8632], ["Dy", 0.1539, 0.6675, 0.5247], ["Hf", 0.8052, 0.2998, 0.0347], ["Dy", 0.4447, 0.3443, 0.4655], ["Hf", 0.3634, 0.8195, 0.7114], ["O", 0.7277, 0.0879, 0.6434], ["O", 0.9793, 0.3626, 0.996], ["O", 0.2546, 0.0973, 0.645], ["O", 0.1357, 0.3806, 0.8074], ["N", 0.4429, 0.5071, 0.8419], ["O", 0.4939, 0.4891, 0.0743], ["O", 0.2287, 0.8664, 0.8256], ["O", 0.1674, 0.0538, 0.0018], ["O", 0.2289, 0.84, 0.0714], ["Dy", 0.6101, 0.12, 0.177], ["Dy", 0.4461, 0.5689, 0.2596], ["Dy", 0.1835, 0.3235, 0.2961], ["Hf", 0.7181, 0.3721, 0.3033], ["O", 0.5444, 0.2462, 0.8302], ["O", 0.1215, 0.4822, 0.5931], ["O", 0.3477, 0.4204, 0.3203], ["O", 0.6197, 0.4961, 0.6371], ["N", 0.8334, 0.1373, 0.9488], ["O", 0.2543, 0.9076, 0.2943], ["Dy", 0.1267, 0.2267, 0.9366], ["Dy", 0.3488, 0.9936, 0.9564], ["O", 0.0612, 0.6823, 0.1025], ["Dy", 0.6833, 0.5684, 0.0105], ["O", 0.2258, 0.6058, 0.9085], ["Hf", 0.6632, 0.1278, 0.4795], ["Hf", 0.8534, 0.1173, 0.7721], ["O", 0.6831, 0.9468, 0.1259], ["O", 0.8372, 0.3012, 0.699], ["O", 0.2837, 0.2305, 0.4508], ["O", 0.2902, 0.6084, 0.1384]]}, "structure_after_r2scan": {"lattice_angstrom": [[11.046, -0.318, 0.121], [-0.318, 11.196, -0.098], [0.121, -0.098, 11.092]], "sites_fractional": [["O", 0.7066, 0.686, 0.8289], ["Dy", 0.8474, 0.9439, 0.0008], ["Dy", 0.2208, 0.0422, 0.4365], ["Dy", 0.4278, 0.8327, 0.4343], ["O", 0.8756, 0.5665, 0.6571], ["O", 0.7953, 0.7188, 0.0917], ["O", 0.5456, 0.7068, 0.0962], ["Dy", 0.4414, 0.3027, 0.0028], ["O", 0.0591, 0.4695, 0.2499], ["Hf", 0.2011, 0.738, 0.2436], ["O", 0.9857, 0.6311, 0.8617], ["Hf", 0.1135, 0.7502, 0.9413], ["Dy", 0.9544, 0.45, 0.8028], ["O", 0.5823, 0.472, 0.3652], ["O", 0.303, 0.6778, 0.3778], ["O", 0.7924, 0.0222, 0.4288], ["O", 0.0408, 0.014, 0.5137], ["Hf", 0.675, 0.7896, 0.2002], ["O", 0.3155, 0.1793, 0.8734], ["O", 0.9855, 0.8545, 0.8829], ["O", 0.4524, 0.9901, 0.7593], ["Dy", 0.9187, 0.8565, 0.4582], ["O", 0.2694, 0.8644, 0.5647], ["Dy", 0.1291, 0.4882, 0.0703], ["O", 0.8174, 0.5091, 0.3864], ["Hf", 0.5558, 0.6313, 0.7435], ["Dy", 0.1521, 0.2665, 0.6125], ["N", 0.1254, 0.1211, 0.2737], ["O", 0.289, 0.6476, 0.6729], ["Hf", 0.2774, 0.4915, 0.7548], ["O", 0.0376, 0.2818, 0.4509], ["O", 0.3396, 0.3497, 0.655], ["O", 0.7765, 0.7782, 0.5882], ["N", 0.0553, 0.7366, 0.3593], ["Hf", 0.1235, 0.9836, 0.1649], ["Dy", 0.9191, 0.4187, 0.5184], ["O", 0.9478, 0.9596, 0.1683], ["O", 0.5461, 0.9891, 0.489], ["N", 0.7522, 0.415, 0.8865], ["Dy", 0.1028, 0.9602, 0.7012], ["O", 0.5582, 0.7254, 0.3406], ["O", 0.6233, 0.291, 0.0948], ["O", 0.7916, 0.7472, 0.3346], ["Dy", 0.6822, 0.6335, 0.47], ["Dy", 0.9298, 0.1437, 0.3419], ["Hf", 0.4032, 0.6278, 0.9885], ["Dy", 0.918, 0.6209, 0.2389], ["O", 0.7847, 0.4694, 0.1487], ["O", 0.8196, 0.9427, 0.7711], ["Dy", 0.6522, 0.9156, 0.6567], ["O", 0.5446, 0.2387, 0.5943], ["O", 0.0363, 0.1413, 0.7555], ["O", 0.7869, 0.2781, 0.438], ["O", 0.019, 0.7874, 0.6275], ["O", 0.8117, 0.2284, 0.2051], ["Hf", 0.414, 0.1658, 0.7178], ["Hf", 0.6678, 0.3515, 0.7356], ["Hf", 0.88, 0.7267, 0.7429], ["N", 0.5158, 0.7541, 0.6121], ["O", 0.4386, 0.1098, 0.0782], ["O", 0.2376, 0.3307, 0.0775], ["O", 0.576, 0.2219, 0.3437], ["O", 0.4516, 0.756, 0.8631], ["Dy", 0.1527, 0.6679, 0.5282], ["Hf", 0.8062, 0.3029, 0.0283], ["Dy", 0.4425, 0.3452, 0.4668], ["Hf", 0.3657, 0.8182, 0.7121], ["O", 0.7057, 0.1105, 0.6606], ["O", 0.9825, 0.3633, 0.9921], ["O", 0.2556, 0.0972, 0.6431], ["O", 0.1434, 0.3726, 0.8094], ["N", 0.4445, 0.5128, 0.843], ["O", 0.4922, 0.4899, 0.0747], ["O", 0.224, 0.862, 0.8249], ["O", 0.152, 0.048, 0.0032], ["O", 0.2297, 0.8433, 0.071], ["Dy", 0.6025, 0.1197, 0.1728], ["Dy", 0.4441, 0.5675, 0.2601], ["Dy", 0.1807, 0.3194, 0.2976], ["Hf", 0.7165, 0.3699, 0.2953], ["O", 0.5402, 0.2579, 0.8294], ["O", 0.1067, 0.4766, 0.6049], ["O", 0.3356, 0.4314, 0.3395], ["O", 0.6197, 0.4965, 0.6366], ["N", 0.8284, 0.1393, 0.943], ["O", 0.2703, 0.9071, 0.2948], ["Dy", 0.1241, 0.224, 0.9399], ["Dy", 0.3384, 0.9942, 0.9547], ["O", 0.0639, 0.6773, 0.1043], ["Dy", 0.6853, 0.5643, 0.0089], ["O", 0.2257, 0.6027, 0.9126], ["Hf", 0.6612, 0.1369, 0.4851], ["Hf", 0.8538, 0.1232, 0.7657], ["O", 0.6833, 0.9489, 0.1301], ["O", 0.848, 0.3073, 0.6858], ["O", 0.2811, 0.2282, 0.4477], ["O", 0.2928, 0.6104, 0.1407]]}, "run_times": ["r²SCAN and HSE06 on the channel's crystal in our DFT code (4 atoms): 11 s on 16 vCPUs (Intel Xeon).", "melt, quench and vibrations of the glass with PET-MAD, 6 runs (97 atoms): 1,806 to 2,161 s each on 4 vCPUs (AMD EPYC).", "r²SCAN relaxation of the glass in our DFT code, 6 runs (97 atoms): 147 to 404 s each on 16 vCPUs (AMD EPYC, Intel Xeon).", "levels of the glass in our DFT code, once with HSE06 and twice with dielectric-dependent PBE0, 6 runs (97 atoms): 408 to 1,083 s each on 16 vCPUs (AMD EPYC, Intel Xeon).", "melt and quench of the insulator on the channel with PET-MAD, 10 runs (281 atoms): 650 to 1,600 s each on 16 vCPUs (AMD EPYC, Intel Xeon).", "r²SCAN relaxation of the stack in our DFT code, 10 runs (371 atoms): 415 to 814 s each on 16 vCPUs (AMD EPYC, Intel Xeon)."]}